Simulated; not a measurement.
{"formula": "Ca4ScSe5", "space_group": "I4/mmm", "property": "Bader charges", "method": {"name": "r²SCAN+rVV10, with Bader's analysis of the density", "program": "our DFT code", "known_error": "In our tests on over 100 crystals, our DFT code's and VASP's mean charges of an element differed by 0.01 e in the median, and by about 0.3 e at most, in perchlorates, where our DFT code's match a calculation with all the electrons."}, "notes": ["A Bader charge is not an oxidation state: in a salt it's usually smaller, and in an alloy it also counts how the atoms share the space.", "Our own script averages the atoms' charges, and gives any maximum of the density on a bond between two like atoms of a non-metal or metalloid to those atoms.", "Electrons between the atoms, as in an electride, count as an atom's unless the density has a maximum there."], "structure": {"cell": {"a": 4.103, "c": 29.044}, "sites": [["Ca", "4e", 0, 0, 0.1987], ["Ca", "4e", 0, 0, 0.4019], ["Sc", "2a", 0, 0, 0], ["Se", "2b", 0, 0, 0.5], ["Se", "4e", 0, 0, 0.0954], ["Se", "4e", 0, 0, 0.3007]], "relaxed_in": "r²SCAN+rVV10", "starting_structure": "a calculated one from the Alexandria database"}, "values": {"mean_charges_e": {"Ca": 1.47, "Sc": 1.65, "Se": -1.51}, "mean_basin_volumes_Å3": {"Ca": 13.4, "Sc": 12.8, "Se": 35.6}}, "ground_state": {"method": "r²SCAN+rVV10", "program": "our DFT code", "energy_above_hull_meV_per_atom": 46, "magnetic_order": "none"}, "run_times": {"this_property": ["Our DFT code, r²SCAN+rVV10 single point with Bader charges (10 atoms, 400 k-points, spin-polarised): 38 s on 16 vCPUs (AMD EPYC)."]}}